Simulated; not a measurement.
{"formula": "Cu2Ga2TeSe3", "space_group": "C2", "property": "infrared spectrum", "method": {"name": "r²SCAN, from the harmonic vibrations at Γ and the Born charges", "program": "dft", "known_error": "In our tests of r²SCAN on 200 measured infrared and Raman lines of 41 crystals, half of the frequencies were within 1.6% and nine in ten within 7%, soft ones worst, but no intensity was compared with a measurement."}, "notes": ["By symmetry, the optical modes are 10A + 11B, seen in both Raman and infrared spectra.", "The lines are at their harmonic, transverse frequencies. Stability away from Γ wasn't calculated. Only some are described one by one, mostly the strongest. Intensities are areas, averaged over directions and for a mole of the formula as it's written. A relative one has the largest as 100. Brackets give the direction of the field that is absorbed. Only the main shares of the kinetic energy are given. A line with no motion named may still stretch bonds.", "The values leave out spin–orbit coupling.", "The remaining notes are on the crystal's structure and ground state.", "r²SCAN puts Cu's and Ag's filled d levels too high, so such a compound's gap is typically 0.6 to 1.1 eV too narrow, and can close."], "caution": "Some of these results are doubtful; see the notes after them.", "values": {"infrared_active_lines": 21, "strongest_line_cm-1": null}, "structure": {"cell": {"a": 12.649, "b": 5.708, "c": 5.725, "beta": 116.44}, "sites": [["Cu", "4c", 0.1316, 0, 0.8687], ["Ga", "4c", 0.1282, 0.5234, 0.3879], ["Te", "2a", 0, 0.2505, 0], ["Se", "2b", 0, 0.77, 0.5], ["Se", "4c", 0.2498, 0.2641, 0.7513]], "relaxed_in": "r²SCAN", "starting_structure": "a calculated one from the Open Quantum Materials Database"}, "ground_state": {"method": "r²SCAN", "program": "dft", "energy_above_hull_meV_per_atom": 14, "magnetic_order": "none"}, "notes_on_the_results": {"notes": ["The response to a field didn't converge with the k-points. The DFT code puts the error of ε∞ at 0.91. So the spectrum's numbers are only as calculated, and none but the number of lines counts as a value.", "Of the other modes, the infrared spectrum allows those at 65, 81, 89, 89, 93, 148, 150, 166, 166, 172 and 186 cm⁻¹.", "The Born charges, as means over directions and each element's atoms, are 0.87 for Cu, 2.66 for Ga, −1.34 for Te and −1.91 for Se.", "The highest longitudinal wave lies at 253 cm⁻¹."]}, "run_times": {"this_property": ["r²SCAN DFPT Γ-point phonons, permittivity and Born charges with their ground state (8 atoms, 200 k-points, 1,280-point k-mesh for the field's response in a reduced basis): 22 min on 16 vCPUs (AMD EPYC).", "r²SCAN DFPT permittivity and Born charges with their ground state (8 atoms, 864 k-points, 3,640-point k-mesh for the field's response in a reduced basis): 19 min on 32 vCPUs (AMD EPYC).", "Together these used 16 vCPU-hours."]}}